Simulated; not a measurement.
{"material": "amorphous SiO₂/largely crystalline HfO₂ with an oxide layer of 50% Li and 50% Ta", "family": "dipole layers between amorphous silica and largely crystalline hafnia", "design": {"dopant": "Li", "codopant": "Ta", "share": 50}, "added_cations_1e14_per_cm2": {"Li": 3.63, "Ta": 3.63}, "method": "Learned potentials made this structure. NEP89 quenched the two films, and PET-MAD relaxed them, and then, with every mass set to 25 u, melted the middle of the stack at 5000 K, held it at 3200 K for 4.5 ps, cooled it to 1400 K in 9 ps and then to 100 K, and relaxed it. r²SCAN at 500 eV (PAW, Γ point, dipole correction) then relaxed it for up to 12 steps, towards 0.12 eV/Å. Atoms tagged 0 stayed where the potentials put them, and those tagged 2 moved as one body. The undoped stacks' and crystalline oxides' values were calculated beforehand in the DFT code, with the same PAW files. A threshold shift is the vacuum step of a blank, which is the same stack with a layer of HfO₂, less this stack's.", "check_against_measurements": "This method missed its check: for six elements, differences between mean shifts were 0.32 V off, where 0.25 was allowed and predicting no change gives 0.44. That supports a large change's direction, and not its size. The other quantities are unchecked. No measured shift was compared for Li.", "limits": "There is no silicon channel, gate metal or fixed charge, and the layer was put at the interface by hand. The potentials have no explicit long-range electrostatics. PET-MAD's energies favour large dipoles more than r²SCAN's do, so it probably exaggerates differences between layers. The slab's free faces can set its gap. The melt's height is fixed by an assumed volume for each oxide, which the added thickness mostly repeats.", "note": "This is one small glass. Its step scatters from glass to glass by 0.6 to 1.2 V, depending on the layer, so only the mean of many is a prediction. A state's shares are as the DFT code divides it among the atoms, and another division would give other shares.", "zero_of_the_shifts": "The blank only adds HfO₂ to HfO₂, which should shift nothing, yet its vacuum step lies 0.26 ± 0.05 V from that of the stack with no layer, for an unknown cause. So the zero of these shifts is unsure by about that much, and those from the blank were mostly more negative than the measured ones.", "threshold_shift_of_all_cells_V": {"mean": -0.584, "standard_error": 0.069, "cells": 128, "mean_from_the_stack_with_no_layer": -0.319}, "r2SCAN": {"vacuum_step_hafnia_less_silica_eV": -1.078, "slab_gap_eV": 3.34, "highest_filled_state_shares": {"Si": 0.0, "O": 0.93, "Hf": 0.02, "Li": 0.02, "Ta": 0.02}, "lowest_empty_state_shares": {"Si": 0.02, "O": 0.34, "Hf": 0.01, "Li": 0.01, "Ta": 0.62}, "threshold_shift_V": -0.7, "largest_force_left_eV_per_angstrom": 1.866, "dopants": {"Li": {"effective_coordination_number": 3.28, "oxygen_bond_angstrom": 2.063, "share_of_its_oxygens_on_Si": 0.23, "share_of_its_oxygens_on_Hf": 0.77}, "Ta": {"effective_coordination_number": 5.26, "oxygen_bond_angstrom": 1.98, "share_of_its_oxygens_on_Si": 0.38, "share_of_its_oxygens_on_Hf": 0.57}}, "Si_O_Si_bridges": 43, "oxygens_on_one_Si": 10, "O_O_bonds": 0}, "structure_from_the_learned_potentials": {"cell_angstrom": [10.5, 10.5, 29.0], "elements": "Si O O Si O O O O O O O O O O Si O O O O Si O Si O Si O O O Si O O Si O Si Si O O O O O Si O O Si Si Si Si Si O O O O O O Si Si O O O Si Si Si Si O O O O O O Si Si O O O O O Hf O O Hf Hf O O O Hf Hf O Hf O Hf O O Hf O O O O O O O O O O Hf Hf O Hf O Hf Hf Hf O O Hf O O O O O O O O Hf O O O O O O Hf O O Hf O Hf Hf O Hf O Hf Hf Hf O O O O O O O O O Li Ta Ta Li O Li Li Ta O O O O Ta O", "tags": "01100000110010110111111101010010011001101110101111100110110000110000011012222112121222122211122222122121112111112111221112112121122211112221212211111111111111111111", "positions_angstrom": [[5.218, 5.362, 8.236], [0.995, 6.064, 12.081], [8.458, 3.616, 9.629], [4.324, 3.213, 6.347], [1.137, 1.319, 6.163], [6.629, 0.207, 6.366], [0.399, 10.289, 8.317], [4.559, 6.758, 7.677], [2.501, 2.557, 10.526], [2.082, 1.139, 12.66], [2.836, 3.386, 5.705], [2.194, 7.564, 6.893], [0.827, 8.036, 10.126], [7.838, 1.337, 8.483], [1.931, 3.624, 9.489], [9.484, 6.078, 10.281], [4.456, 1.588, 6.476], [9.214, 9.483, 10.134], [3.987, 6.814, 11.415], [1.629, 8.402, 15.23], [5.41, 5.451, 9.802], [4.378, 9.81, 9.679], [3.304, 0.125, 10.531], [5.446, 3.003, 11.934], [0.028, 6.51, 5.745], [10.213, 0.114, 12.51], [10.154, 7.907, 7.898], [0.08, 6.974, 11.107], [5.563, 3.87, 5.471], [4.366, 4.037, 7.77], [0.956, 0.386, 13.516], [4.326, 9.26, 6.525], [7.028, 4.199, 6.173], [9.566, 4.747, 9.342], [5.53, 9.826, 15.454], [3.38, 8.829, 8.889], [7.637, 2.713, 6.381], [5.35, 8.973, 10.696], [4.542, 1.687, 12.112], [1.472, 2.885, 6.442], [2.805, 5.002, 9.741], [9.751, 7.851, 12.176], [5.185, 7.825, 11.851], [0.607, 7.782, 6.575], [0.602, 5.823, 13.665], [0.201, 0.11, 6.696], [8.947, 10.277, 11.555], [6.104, 3.447, 13.345], [3.18, 8.24, 15.868], [1.872, 2.443, 17.536], [4.819, 8.343, 13.32], [1.792, 2.91, 8.033], [9.182, 0.542, 6.384], [4.057, 5.371, 10.714], [7.749, 2.182, 9.909], [9.522, 5.233, 7.794], [4.352, 4.203, 11.75], [8.382, 1.221, 11.059], [10.381, 8.952, 9.13], [7.81, 1.194, 6.881], [5.103, 0.162, 6.917], [3.623, 8.076, 7.464], [0.43, 4.048, 9.822], [6.351, 2.686, 10.61], [5.194, 0.178, 8.525], [0.514, 9.245, 5.861], [6.644, 5.122, 7.468], [0.252, 3.848, 5.969], [9.777, 5.136, 6.207], [3.098, 1.4, 11.469], [0.662, 1.382, 14.76], [8.309, 4.967, 5.485], [1.583, 9.481, 14.037], [5.296, 8.583, 21.704], [5.297, 5.864, 21.52], [1.799, 7.119, 23.101], [1.798, 5.865, 21.52], [5.315, 4.828, 17.978], [0.028, 3.564, 18.138], [5.294, 1.863, 23.093], [7.132, 9.967, 19.843], [3.544, 0.57, 23.458], [5.327, 10.042, 18.031], [7.045, 9.701, 21.99], [0.046, 4.456, 22.007], [1.793, 3.338, 21.711], [3.563, 8.856, 18.017], [7.042, 3.011, 23.527], [8.792, 1.864, 23.096], [8.795, 3.342, 21.714], [8.73, 4.82, 17.818], [3.533, 3.656, 18.156], [5.185, 2.3, 17.781], [7.044, 8.265, 23.524], [1.789, 0.615, 21.506], [8.799, 5.87, 21.526], [8.792, 0.616, 21.507], [1.797, 8.586, 21.703], [10.409, 4.76, 19.883], [0.043, 3.01, 23.529], [5.294, 0.613, 21.506], [0.105, 9.926, 19.644], [3.545, 4.453, 22.0], [1.875, 0.895, 19.276], [7.027, 2.004, 19.553], [5.315, 6.101, 19.454], [3.547, 8.267, 23.522], [1.793, 6.276, 19.473], [7.002, 3.473, 18.064], [1.836, 3.033, 15.376], [0.38, 8.738, 16.221], [3.554, 4.812, 19.892], [5.296, 7.117, 23.102], [7.917, 9.437, 12.551], [5.477, 7.699, 17.201], [3.515, 9.991, 19.857], [7.042, 0.569, 23.462], [3.549, 5.822, 23.475], [6.65, 3.669, 16.0], [7.228, 7.736, 14.783], [2.212, 10.296, 17.678], [3.546, 9.702, 21.986], [7.078, 4.723, 19.851], [3.476, 2.089, 19.612], [7.046, 5.822, 23.48], [10.425, 7.284, 19.62], [8.796, 8.588, 21.712], [6.965, 7.302, 19.497], [8.796, 0.921, 19.321], [5.296, 3.338, 21.708], [0.054, 5.823, 23.483], [1.792, 1.863, 23.094], [0.007, 3.634, 16.123], [5.231, 0.979, 19.415], [7.052, 8.819, 18.162], [9.465, 6.059, 13.95], [0.047, 9.704, 21.988], [0.041, 0.569, 23.463], [8.798, 7.12, 23.108], [8.743, 6.079, 19.391], [7.045, 4.456, 22.005], [1.691, 7.824, 18.126], [3.543, 3.011, 23.524], [0.05, 8.266, 23.522], [3.704, 7.3, 19.372], [1.437, 6.894, 14.616], [3.929, 2.452, 14.867], [8.758, 2.273, 17.732], [6.674, 7.05, 12.043], [8.809, 7.559, 17.801], [3.067, 6.029, 15.449], [8.111, 7.592, 13.122], [5.143, 3.988, 14.974], [9.597, 1.929, 15.88], [4.931, 5.874, 14.801], [4.851, 1.054, 15.922], [9.122, 4.998, 15.782], [5.305, 8.085, 15.193], [1.336, 4.427, 14.028], [3.361, 4.334, 16.191], [8.786, 10.012, 17.822], [0.102, 1.974, 19.47], [10.388, 8.642, 18.12], [1.7, 4.911, 18.094]]}, "structure_after_r2SCAN": {"cell_angstrom": [10.5, 10.5, 29.0], "elements": "Si O O Si O O O O O O O O O O Si O O O O Si O Si O Si O O O Si O O Si O Si Si O O O O O Si O O Si Si Si Si Si O O O O O O Si Si O O O Si Si Si Si O O O O O O Si Si O O O O O Hf O O Hf Hf O O O Hf Hf O Hf O Hf O O Hf O O O O O O O O O O Hf Hf O Hf O Hf Hf Hf O O Hf O O O O O O O O Hf O O O O O O Hf O O Hf O Hf Hf O Hf O Hf Hf Hf O O O O O O O O O Li Ta Ta Li O Li Li Ta O O O O Ta O", "tags": "01100000110010110111111101010010011001101110101111100110110000110000011012222112121222122211122222122121112111112111221112112121122211112221212211111111111111111111", "positions_angstrom": [[5.218, 5.362, 8.236], [1.053, 6.064, 11.964], [8.506, 3.583, 9.644], [4.324, 3.213, 6.347], [1.137, 1.319, 6.163], [6.629, 0.207, 6.366], [0.399, 10.289, 8.317], [4.559, 6.758, 7.677], [2.539, 2.594, 10.47], [2.086, 1.218, 12.617], [2.836, 3.386, 5.705], [2.194, 7.564, 6.893], [0.861, 8.069, 10.099], [7.838, 1.337, 8.483], [1.945, 3.674, 9.464], [9.474, 6.107, 10.259], [4.456, 1.588, 6.476], [9.174, 9.462, 10.097], [4.013, 6.871, 11.5], [1.582, 8.45, 14.997], [5.375, 5.5, 9.805], [4.37, 9.82, 9.67], [3.281, 0.127, 10.516], [5.42, 3.078, 11.843], [0.028, 6.51, 5.745], [10.204, 0.194, 12.341], [10.154, 7.907, 7.898], [0.108, 6.994, 11.057], [5.563, 3.87, 5.471], [4.366, 4.037, 7.77], [0.934, 0.388, 13.37], [4.326, 9.26, 6.525], [7.028, 4.199, 6.173], [9.568, 4.757, 9.345], [6.371, 9.524, 15.706], [3.38, 8.829, 8.889], [7.637, 2.713, 6.381], [5.375, 9.006, 10.667], [4.557, 1.735, 12.011], [1.472, 2.885, 6.442], [2.791, 5.075, 9.71], [9.803, 7.876, 12.132], [5.24, 7.886, 11.846], [0.607, 7.782, 6.575], [0.619, 5.797, 13.529], [0.201, 0.11, 6.696], [8.887, 10.257, 11.514], [6.101, 3.524, 13.232], [3.14, 8.467, 15.638], [1.789, 2.498, 17.297], [4.971, 8.541, 13.314], [1.792, 2.91, 8.033], [9.182, 0.542, 6.384], [4.018, 5.457, 10.715], [7.71, 2.189, 9.89], [9.522, 5.233, 7.794], [4.282, 4.248, 11.723], [8.211, 1.168, 11.051], [10.381, 8.952, 9.13], [7.81, 1.194, 6.881], [5.103, 0.162, 6.917], [3.623, 8.076, 7.464], [0.446, 4.084, 9.815], [6.311, 2.796, 10.508], [5.194, 0.178, 8.525], [0.514, 9.245, 5.861], [6.644, 5.122, 7.468], [0.252, 3.848, 5.969], [9.777, 5.136, 6.207], [3.098, 1.429, 11.415], [0.619, 1.314, 14.649], [8.309, 4.967, 5.485], [1.575, 9.451, 13.731], [5.139, 8.878, 21.4], [5.14, 6.159, 21.215], [1.642, 7.414, 22.797], [1.642, 6.16, 21.215], [5.163, 5.006, 17.679], [-0.139, 3.786, 17.859], [5.137, 2.158, 22.789], [6.949, 10.228, 19.427], [3.387, 0.865, 23.153], [5.012, 10.251, 17.674], [6.888, 9.996, 21.686], [-0.11, 4.751, 21.703], [1.636, 3.634, 21.407], [3.309, 9.0, 17.832], [6.886, 3.306, 23.223], [8.636, 2.158, 22.791], [8.639, 3.637, 21.41], [8.642, 5.049, 17.552], [3.418, 3.814, 17.921], [5.111, 2.509, 17.527], [6.888, 8.56, 23.219], [1.632, 0.91, 21.202], [8.643, 6.165, 21.222], [8.636, 0.912, 21.202], [1.641, 8.88, 21.399], [10.323, 5.069, 19.57], [-0.113, 3.305, 23.224], [5.137, 0.908, 21.201], [-0.107, 10.199, 19.416], [3.389, 4.748, 21.696], [1.675, 1.141, 19.038], [6.885, 2.25, 19.347], [5.179, 6.389, 19.086], [3.391, 8.562, 23.218], [1.628, 6.398, 19.148], [6.886, 3.702, 17.89], [1.728, 3.001, 15.217], [0.263, 8.846, 15.858], [3.384, 5.051, 19.578], [5.14, 7.412, 22.798], [7.934, 9.395, 12.572], [5.211, 7.694, 17.138], [3.335, 10.253, 19.55], [6.886, 0.864, 23.158], [3.392, 6.117, 23.17], [6.718, 3.792, 15.794], [7.25, 7.353, 14.681], [1.66, 10.254, 17.578], [3.39, 9.997, 21.682], [6.938, 5.035, 19.547], [3.345, 2.303, 19.35], [6.89, 6.117, 23.176], [10.318, 7.589, 19.32], [8.64, 8.883, 21.408], [6.847, 7.588, 19.128], [8.65, 1.134, 19.041], [5.14, 3.633, 21.404], [-0.103, 6.118, 23.179], [1.636, 2.158, 22.79], [-0.108, 3.613, 15.858], [5.086, 1.18, 19.106], [6.937, 9.084, 17.698], [9.471, 5.982, 13.748], [-0.109, 9.999, 21.684], [-0.116, 0.864, 23.159], [8.642, 7.415, 22.804], [8.605, 6.414, 19.068], [6.889, 4.751, 21.701], [1.549, 7.791, 17.694], [3.387, 3.306, 23.219], [-0.106, 8.561, 23.218], [3.498, 7.548, 19.21], [1.429, 6.891, 14.484], [4.084, 2.361, 14.795], [8.602, 2.496, 17.509], [6.69, 7.04, 11.943], [8.707, 7.851, 17.479], [3.016, 6.072, 15.327], [8.147, 7.516, 13.031], [5.125, 3.951, 14.882], [9.51, 1.844, 15.767], [4.928, 5.953, 14.747], [4.998, 0.836, 15.803], [8.821, 4.874, 15.47], [5.398, 7.936, 15.116], [1.314, 4.384, 13.84], [3.28, 4.328, 15.871], [8.727, 10.289, 17.475], [-0.053, 2.261, 19.232], [10.357, 8.908, 17.806], [1.586, 5.01, 17.74]]}, "run_times": ["melt and quench of 2 cells with the learned potential PET-MAD, 64 runs (164 atoms): 1,994 to 6,087 s each on 4 vCPUs (AMD EPYC, Intel Xeon).", "r²SCAN relaxation, 128 runs (164 atoms): 133 to 857 s each on 16 vCPUs (AMD EPYC, Intel Xeon).", "HSE06 single point, 4 runs (164 atoms): 592 to 781 s each on 16 vCPUs (AMD EPYC, Intel Xeon)."]}